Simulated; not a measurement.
{"formula": "BaSn3Te4", "space_group": "Cmmm", "property": "Bader charges", "method": {"name": "r²SCAN+rVV10, with Bader's analysis of the density", "program": "our DFT code", "known_error": "In our tests on over 100 crystals, our DFT code's and VASP's mean charges of an element differed by 0.01 e in the median, and by about 0.3 e at most, in perchlorates, where our DFT code's match a calculation with all the electrons."}, "notes": ["Sites are numbered by element in the order of the structure's list, and are given only where an element's atoms differ by 0.05 e or more.", "A Bader charge is not an oxidation state: in a salt it's usually smaller, and in an alloy it also counts how the atoms share the space.", "Our own script averages the atoms' charges, and gives any maximum of the density on a bond between two like atoms of a non-metal or metalloid to those atoms.", "The values leave out spin–orbit coupling.", "The remaining notes are on the crystal's structure and ground state.", "The ground state's two gaps alone don't show whether spin–orbit coupling has inverted the bands.", "With spin–orbit coupling a gap in r²SCAN+rVV10 is usually too narrow, unless the bands are inverted, so it needn't be nearer the real one than the gap without."], "caution": "The crystal's structure or ground state is in some doubt; see the notes after the results.", "values": {"mean_charges_e": {"Ba": 1.35, "Sn": 0.72, "Te": -0.88}, "charges_of_unlike_sites_e": {"Sn1": 0.79, "Sn2": 0.69, "Te1": -0.93, "Te2": -0.82}, "mean_basin_volumes_Å3": {"Ba": 27.9, "Sn": 27.1, "Te": 42.3}}, "structure": {"cell": {"a": 9.276, "b": 13.056, "c": 4.595}, "sites": [["Ba", "2a", 0, 0, 0], ["Sn", "2b", 0.5, 0, 0], ["Sn", "4f", 0.25, 0.25, 0.5], ["Te", "4h", 0.2671, 0, 0.5], ["Te", "4i", 0, 0.2589, 0]], "relaxed_in": "r²SCAN+rVV10", "starting_structure": "a calculated one from the Alexandria database"}, "ground_state": {"method": "r²SCAN+rVV10", "program": "our DFT code", "energy_above_hull_meV_per_atom": 63, "magnetic_order": "none"}, "notes_on_the_results": {"notes": ["The remaining notes are on the crystal's structure and ground state.", "In r²SCAN+rVV10, a gap as narrow as this crystal's is often half the real one, or less."]}, "run_times": {"this_property": ["Our DFT code, r²SCAN+rVV10 single point with Bader charges (8 atoms, 128 k-points): 21 s on 4 vCPUs (AMD EPYC)."]}}